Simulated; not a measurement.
{"material": "amorphous SiO₂/largely crystalline HfO₂ with an oxide layer of Ti", "family": "dipole layers between amorphous silica and largely crystalline hafnia", "design": {"dopant": "Ti", "codopant": null, "share": 50}, "added_cations_1e14_per_cm2": {"Ti": 7.26}, "method": "Learned potentials made this structure. NEP89 quenched the two films, and PET-MAD relaxed them, and then, with every mass set to 25 u, melted the middle of the stack at 5000 K, held it at 3200 K for 4.5 ps, cooled it to 1400 K in 9 ps and then to 100 K, and relaxed it. r²SCAN at 500 eV (PAW, Γ point, dipole correction) then relaxed it for up to 12 steps, towards 0.12 eV/Å. Atoms tagged 0 stayed where the potentials put them, and those tagged 2 moved as one body. The undoped stacks' and crystalline oxides' values were calculated beforehand in the DFT code, with the same PAW files. A threshold shift is the vacuum step of a blank, which is the same stack with a layer of HfO₂, less this stack's.", "check_against_measurements": "This method missed its check: for six elements, differences between mean shifts were 0.32 V off, where 0.25 was allowed and predicting no change gives 0.44. That supports a large change's direction, and not its size. The other quantities are unchecked. Measured with Ti alone, in other stacks: about +0.25 V for 1 nm of its oxide (Maeng et al., Applied Physics Letters 96, 082905, 2010).", "limits": "There is no silicon channel, gate metal or fixed charge, and the layer was put at the interface by hand. The potentials have no explicit long-range electrostatics. PET-MAD's energies favour large dipoles more than r²SCAN's do, so it probably exaggerates differences between layers. The slab's free faces can set its gap. The melt's height is fixed by an assumed volume for each oxide, which the added thickness mostly repeats.", "note": "This is one small glass. Its step scatters from glass to glass by 0.6 to 1.2 V, depending on the layer, so only the mean of many is a prediction. A state's shares are as the DFT code divides it among the atoms, and another division would give other shares.", "zero_of_the_shifts": "The blank only adds HfO₂ to HfO₂, which should shift nothing, yet its vacuum step lies 0.26 ± 0.05 V from that of the stack with no layer, for an unknown cause. So the zero of these shifts is unsure by about that much, and those from the blank were mostly more negative than the measured ones. This layer's mean shift is negative from the blank and positive from the stack with no layer, so the calculation doesn't show which way it moves a threshold.", "threshold_shift_of_all_cells_V": {"mean": -0.029, "standard_error": 0.062, "cells": 127, "mean_from_the_stack_with_no_layer": 0.234}, "r2SCAN": {"vacuum_step_hafnia_less_silica_eV": -1.863, "slab_gap_eV": 3.568, "highest_filled_state_shares": {"Si": 0.02, "O": 0.96, "Hf": 0.01, "Ti": 0.02}, "lowest_empty_state_shares": {"Si": 0.01, "O": 0.22, "Hf": 0.02, "Ti": 0.74}, "threshold_shift_V": -0.069, "largest_force_left_eV_per_angstrom": 0.326, "dopants": {"Ti": {"effective_coordination_number": 4.18, "oxygen_bond_angstrom": 1.853, "share_of_its_oxygens_on_Si": 0.38, "share_of_its_oxygens_on_Hf": 0.48}}, "Si_O_Si_bridges": 42, "oxygens_on_one_Si": 12, "O_O_bonds": 0}, "structure_from_the_learned_potentials": {"cell_angstrom": [10.5, 10.5, 29.0], "elements": "Si O O O O Si Si O O O Si O Si O O Si Si O Si Si O O O O O O O Si O O Si O O O O O O O Si O Si Si O O Si O Si O O O O Si O O O O Si O O O Si O O Si O O Si O O Si Si Si O Hf Hf O O O O O O O O Hf O Hf O O O O O Hf O Hf O Hf O O O O O Hf Hf O O Hf Hf O O O O O Hf Hf O O O O Hf Hf O O O O Hf Hf O O O O Hf Hf O O Hf Hf O Hf Hf O O O Hf O O O O Ti O Ti O O O O O O O O Ti Ti Ti O Ti O O Ti Ti O", "tags": "000001011011011100101010101100101100001101100101011011011110000110100100221222121111112221212121122121112212111222111122122112111222222112212211111111111111111111111111", "positions_angstrom": [[2.89, 8.423, 5.856], [7.888, 6.806, 6.204], [8.286, 2.009, 7.182], [9.665, 8.575, 5.708], [4.387, 8.602, 5.28], [7.523, 2.291, 13.459], [6.776, 9.222, 8.737], [4.091, 3.329, 9.901], [2.548, 6.933, 12.556], [8.072, 8.752, 7.874], [0.843, 0.431, 12.486], [9.456, 5.503, 11.146], [1.938, 3.24, 6.923], [6.85, 10.198, 10.037], [5.878, 4.683, 15.5], [8.632, 4.899, 9.855], [1.843, 8.073, 8.397], [3.144, 2.26, 6.443], [6.732, 6.844, 13.207], [1.388, 6.0, 6.398], [6.244, 2.123, 10.513], [4.971, 0.527, 5.691], [2.466, 0.736, 12.246], [1.742, 9.541, 5.499], [7.061, 5.352, 10.236], [8.966, 5.626, 8.392], [8.11, 6.047, 13.665], [5.278, 4.379, 14.008], [0.643, 9.047, 7.856], [0.4, 2.81, 6.619], [10.357, 2.063, 10.14], [2.182, 4.626, 6.16], [4.509, 6.584, 10.656], [3.671, 4.212, 13.801], [7.006, 9.18, 5.446], [5.868, 2.868, 6.135], [1.496, 6.551, 7.929], [10.315, 5.756, 6.1], [3.716, 10.239, 12.61], [6.33, 7.746, 9.258], [8.16, 8.385, 6.279], [6.432, 0.724, 11.276], [6.103, 3.124, 13.4], [10.125, 0.452, 6.228], [8.85, 5.644, 6.769], [1.316, 2.624, 10.623], [0.329, 9.528, 6.318], [5.112, 0.443, 12.161], [4.987, 1.571, 8.194], [9.227, 3.309, 9.924], [2.205, 7.931, 9.962], [9.874, 1.693, 7.2], [10.3, 0.873, 11.266], [7.572, 1.066, 12.371], [2.157, 7.042, 5.42], [6.789, 7.452, 11.732], [6.144, 6.715, 10.44], [2.396, 4.819, 11.023], [6.818, 8.068, 14.231], [5.635, 9.435, 7.61], [4.702, 1.822, 6.602], [6.578, 3.609, 8.496], [3.113, 8.473, 7.473], [3.257, 7.541, 11.161], [0.271, 1.228, 13.797], [1.97, 3.516, 8.508], [2.487, 3.562, 10.016], [10.328, 1.296, 8.685], [8.047, 4.34, 6.305], [5.443, 2.703, 9.28], [7.188, 3.207, 7.027], [5.518, 9.542, 5.997], [3.517, 2.17, 21.892], [0.016, 0.7, 23.285], [1.704, 7.425, 17.821], [7.012, 2.169, 21.896], [5.262, 4.657, 23.662], [5.267, 7.098, 23.712], [2.972, 9.114, 17.843], [5.268, 9.906, 23.658], [5.106, 8.222, 16.714], [1.994, 7.337, 15.836], [8.981, 0.901, 19.532], [3.461, 10.144, 19.511], [0.022, 8.802, 18.075], [0.046, 4.97, 19.545], [0.013, 4.697, 21.705], [0.011, 7.421, 21.899], [0.022, 9.948, 21.7], [5.327, 0.803, 19.796], [1.769, 9.904, 23.656], [4.064, 9.784, 16.161], [3.514, 4.698, 21.706], [3.471, 5.02, 19.612], [0.014, 2.172, 21.898], [6.946, 5.088, 19.714], [6.817, 6.468, 18.091], [3.515, 7.418, 21.902], [8.762, 4.657, 23.66], [5.206, 6.091, 19.953], [7.019, 7.417, 21.893], [1.946, 2.416, 18.157], [8.828, 7.582, 18.276], [6.771, 3.896, 18.048], [1.769, 1.845, 23.708], [3.517, 0.699, 23.283], [5.254, 2.314, 18.464], [8.761, 7.101, 23.72], [7.555, 9.296, 17.842], [7.023, 1.371, 17.935], [8.671, 3.61, 19.956], [3.521, 9.943, 21.701], [7.015, 5.951, 23.289], [8.763, 3.287, 22.187], [5.77, 0.209, 15.958], [3.603, 6.462, 18.064], [5.142, 8.765, 19.724], [8.744, 6.139, 19.753], [7.014, 0.702, 23.287], [8.764, 8.537, 22.184], [5.281, 3.526, 20.09], [1.762, 4.653, 23.66], [8.769, 9.91, 23.652], [1.741, 6.106, 19.621], [8.712, 2.667, 18.073], [1.764, 8.534, 22.184], [7.715, 1.66, 14.922], [1.801, 8.883, 20.105], [8.62, 4.039, 16.464], [5.262, 1.85, 23.715], [5.264, 3.289, 22.187], [5.268, 8.535, 22.186], [1.758, 7.096, 23.714], [7.015, 9.947, 21.704], [0.01, 5.949, 23.29], [7.228, 10.34, 19.508], [1.841, 3.59, 20.046], [1.765, 3.287, 22.185], [3.512, 5.949, 23.292], [0.713, 4.808, 13.384], [8.763, 1.85, 23.714], [7.016, 4.695, 21.705], [0.062, 10.062, 19.631], [3.603, 3.606, 18.083], [1.46, 1.782, 16.348], [10.447, 6.281, 17.921], [9.371, 1.156, 16.865], [5.144, 7.434, 18.344], [3.827, 8.943, 11.652], [8.571, 7.913, 14.876], [1.648, 0.852, 19.381], [0.902, 9.345, 12.796], [10.223, 7.46, 14.208], [1.118, 9.698, 15.503], [5.526, 5.785, 13.212], [3.768, 1.007, 17.791], [8.684, 3.388, 13.055], [8.75, 8.836, 20.064], [2.378, 5.098, 12.807], [7.295, 5.149, 16.553], [9.457, 4.993, 12.887], [8.364, 6.842, 16.322], [1.311, 8.292, 14.344], [0.14, 3.409, 18.191], [8.759, 9.639, 15.363], [0.218, 0.764, 15.556], [7.564, 0.324, 16.21], [3.609, 9.744, 14.175]]}, "structure_after_r2SCAN": {"cell_angstrom": [10.5, 10.5, 29.0], "elements": "Si O O O O Si Si O O O Si O Si O O Si Si O Si Si O O O O O O O Si O O Si O O O O O O O Si O Si Si O O Si O Si O O O O Si O O O O Si O O O Si O O Si O O Si O O Si Si Si O Hf Hf O O O O O O O O Hf O Hf O O O O O Hf O Hf O Hf O O O O O Hf Hf O O Hf Hf O O O O O Hf Hf O O O O Hf Hf O O O O Hf Hf O O O O Hf Hf O O Hf Hf O Hf Hf O O O Hf O O O O Ti O Ti O O O O O O O O Ti Ti Ti O Ti O O Ti Ti O", "tags": "000001011011011100101010101100101100001101100101011011011110000110100100221222121111112221212121122121112212111222111122122112111222222112212211111111111111111111111111", "positions_angstrom": [[2.89, 8.423, 5.856], [7.888, 6.806, 6.204], [8.286, 2.009, 7.182], [9.665, 8.575, 5.708], [4.387, 8.602, 5.28], [7.618, 2.4, 13.396], [6.776, 9.222, 8.737], [4.096, 3.35, 9.887], [2.738, 7.058, 12.496], [8.072, 8.752, 7.874], [1.004, 0.625, 12.425], [9.642, 5.498, 11.047], [1.938, 3.24, 6.923], [6.902, 10.206, 10.026], [6.165, 4.847, 15.44], [8.696, 4.899, 9.846], [1.843, 8.073, 8.397], [3.144, 2.26, 6.443], [7.085, 7.012, 13.087], [1.388, 6.0, 6.398], [6.224, 2.121, 10.507], [4.971, 0.527, 5.691], [2.637, 0.791, 12.089], [1.742, 9.541, 5.499], [7.152, 5.358, 10.272], [8.966, 5.626, 8.392], [8.547, 6.342, 13.501], [5.527, 4.559, 13.96], [0.643, 9.047, 7.856], [0.4, 2.81, 6.619], [10.371, 2.091, 10.12], [2.182, 4.626, 6.16], [4.631, 6.581, 10.685], [3.909, 4.511, 13.792], [7.006, 9.18, 5.446], [5.868, 2.868, 6.135], [1.496, 6.551, 7.929], [10.315, 5.756, 6.1], [3.844, 10.243, 12.446], [6.319, 7.729, 9.199], [8.16, 8.385, 6.279], [6.538, 0.751, 11.261], [6.201, 3.223, 13.336], [10.125, 0.452, 6.228], [8.85, 5.644, 6.769], [1.293, 2.731, 10.641], [0.329, 9.528, 6.318], [5.29, 0.42, 12.228], [4.987, 1.571, 8.194], [9.21, 3.292, 9.911], [2.248, 7.902, 9.945], [9.874, 1.693, 7.2], [10.385, 0.902, 11.239], [7.704, 1.185, 12.298], [2.157, 7.042, 5.42], [7.006, 7.577, 11.597], [6.254, 6.736, 10.424], [2.467, 4.886, 11.009], [7.101, 8.22, 14.119], [5.635, 9.435, 7.61], [4.702, 1.822, 6.602], [6.578, 3.609, 8.496], [3.113, 8.473, 7.473], [3.39, 7.594, 11.07], [0.578, 1.608, 13.651], [1.97, 3.516, 8.508], [2.5, 3.616, 10.011], [10.328, 1.296, 8.685], [8.047, 4.34, 6.305], [5.441, 2.706, 9.27], [7.188, 3.207, 7.027], [5.518, 9.542, 5.997], [3.88, 2.501, 21.826], [0.38, 1.031, 23.219], [2.069, 7.879, 18.082], [7.376, 2.501, 21.83], [5.625, 4.988, 23.596], [5.631, 7.429, 23.647], [3.737, 9.414, 17.827], [5.632, 10.238, 23.592], [5.592, 7.911, 16.551], [2.642, 8.025, 15.966], [9.282, 1.223, 19.386], [3.874, 10.568, 19.45], [0.353, 9.186, 18.023], [0.387, 5.284, 19.48], [0.377, 5.029, 21.639], [0.374, 7.752, 21.834], [0.385, 10.28, 21.635], [5.705, 1.158, 19.778], [2.132, 10.235, 23.59], [4.414, 9.261, 15.897], [3.877, 5.029, 21.64], [3.816, 5.359, 19.58], [0.378, 2.503, 21.833], [7.357, 5.38, 19.656], [7.226, 6.763, 18.127], [3.878, 7.75, 21.836], [9.126, 4.988, 23.594], [5.586, 6.419, 19.903], [7.382, 7.748, 21.828], [2.32, 2.8, 18.107], [9.188, 7.889, 18.202], [7.112, 4.195, 17.99], [2.132, 2.177, 23.642], [3.881, 1.031, 23.217], [5.59, 2.684, 18.436], [9.124, 7.433, 23.654], [7.83, 9.542, 17.808], [7.284, 1.634, 17.797], [9.0, 3.923, 19.888], [3.884, 10.275, 21.635], [7.378, 6.282, 23.223], [9.126, 3.618, 22.121], [5.946, 0.062, 15.903], [3.902, 6.85, 18.171], [5.623, 9.12, 19.747], [9.149, 6.46, 19.697], [7.377, 1.033, 23.222], [9.128, 8.868, 22.118], [5.635, 3.875, 20.046], [2.126, 4.985, 23.595], [9.132, 10.241, 23.587], [2.062, 6.447, 19.701], [9.036, 2.949, 17.942], [2.127, 8.866, 22.118], [7.785, 1.794, 14.868], [2.188, 9.167, 19.928], [8.9, 4.363, 16.36], [5.626, 2.181, 23.649], [5.627, 3.62, 22.121], [5.631, 8.866, 22.12], [2.122, 7.427, 23.648], [7.379, 10.278, 21.638], [0.373, 6.281, 23.224], [7.519, 10.62, 19.444], [2.197, 3.921, 19.979], [2.129, 3.619, 22.119], [3.875, 6.28, 23.226], [0.894, 4.961, 13.403], [9.126, 2.181, 23.648], [7.379, 5.026, 21.64], [0.358, 10.448, 19.56], [3.965, 4.043, 18.019], [1.866, 2.371, 16.226], [10.894, 6.667, 17.887], [9.707, 1.531, 16.686], [5.521, 7.72, 18.406], [3.975, 9.043, 11.378], [8.9, 8.109, 14.809], [1.942, 1.172, 19.3], [0.986, 9.574, 12.87], [10.681, 7.714, 14.534], [1.318, 10.222, 15.521], [5.946, 5.886, 13.125], [4.024, 1.521, 17.978], [8.785, 3.505, 13.035], [9.096, 9.158, 19.999], [2.552, 5.259, 12.775], [7.555, 5.446, 16.494], [9.684, 5.035, 12.792], [8.653, 7.095, 16.288], [1.621, 8.772, 14.469], [0.431, 3.728, 18.15], [8.89, 9.792, 15.354], [0.614, 1.36, 15.475], [7.67, 0.462, 16.155], [3.671, 9.609, 13.951]]}, "run_times": ["melt and quench of 2 cells with the learned potential PET-MAD, 64 runs (168 atoms): 2,288 to 5,323 s each on 4 vCPUs (AMD EPYC, Intel Xeon).", "r²SCAN relaxation, 128 runs (168 atoms): 71 to 881 s each on 16 vCPUs (AMD EPYC, Intel Xeon).", "HSE06 single point, 4 runs (168 atoms): 429 to 846 s each on 16 vCPUs (AMD EPYC, Intel Xeon)."]}